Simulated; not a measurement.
{"material": "amorphous Ti₀.₉Si₀.₁O₂ on Si₃Ge", "family": "amorphous insulators on silicon, germanium and other cubic channels", "design": {"channel": "Si3Ge", "host": "Ti", "guest": "Si", "share": 0.1, "nitrogen": 0}, "what": "band alignment of amorphous Ti₀.₉Si₀.₁O₂ and Si₃Ge(001), as the mean of 10 stacks", "method": "A stack is periodic, with two abrupt interfaces on Si₃Ge(001), and has no native oxide, interlayer or hydrogen. No fixed charge is added. The insulator has just enough extra anions to take the electrons of the faces' cut bonds. The channel is an unstrained, ordered cell of eight atoms, and not a random alloy. The insulator was melted and quenched between the faces by the learned potential PET-MAD, with every mass set to 25 u, under restraints that keep the channel whole, its back bonds free of anions, the anions apart and the film unpolarised. Then r²SCAN relaxed it for up to about eight steps at one k-point, with the channel's inner planes held, and lined up the two sides by the potentials at their atoms. The insulator's edges are medians over 6 cells of the glass alone, which PET-MAD quenched and r²SCAN relaxed. They are from PBE0 with 1/ε∞ of exact exchange, in one snapshot of PET-MAD's zero-point and 300 K vibrations. The channel's edges are HSE06's at r²SCAN's lattice, with the valence edge raised as spin–orbit coupling raises r²SCAN's. The code is our DFT code, but for the channel's lattice and spin–orbit shift and the glass's ε∞, which are VASP's. VASP is version 6.6.1, in our patched build r9 for the channel, and our patched build r10 for the permittivity. Stacks and cells of the glass are tested by their structures, with limits of our own, and those that fail are left out of the means. A stack fails if no chain of bonds leads through its insulator, if it holds a molecule of N₂, or if it partly crystallised. A cell of the glass fails for either of the last two reasons, and also counts as partly crystallised if neighbouring cations' bond-order vectors q₆ overlap by over 0.5 on average. One with a bond between two anions is also run in r²SCAN on 2×2×2 k-points, and fails unless it has a gap of at least 0.5 eV there. Any that fail several tests are counted under only one. The method's own check against measurements was made without these tests. In 5 of the 6 cells of the glass that count, the conduction edge passes over a different number of empty levels in the snapshot than at rest, so its shift with the vibrations is partly a change of level. PET-MAD gives forces in two ways, as the gradient of its energy and by a quicker direct prediction, which needn't agree with it. The glass alone was quenched with the gradient. The stacks, and the glasses in the method's own check against measurements, were quenched with the direct forces. On average, the middles of the stacks' films are 103% as dense as the glass. The optical permittivity is from r²SCAN in VASP.", "check_against_measurements": {"summary": "This method failed its check, against internal photoemission from one group on 12 channels and photoemission from seven groups on silicon. Between channels, a change in the insulator's conduction edge over the channel's valence edge was 0.68 eV off (root mean square), where 0.5 was allowed and predicting no change gives 0.70. A change of insulator was 0.69 eV off for electrons, against 0.64, and 0.87 for holes, against 0.92. Without silica, both were about twice as far off as predicting no change. Against internal photoemission, the conduction edges of insulators other than silica lay 0.5 eV too low on silicon, on average, and 0.5 eV too high on germanium. Barriers for holes were 0.7 eV too high on average, and Al₂O₃'s and HfO₂'s on silicon 0.9 to 2.3 eV too high. Nine of the alloy channels weren't compared, SiGe among them. The channel's gap, which the barrier for electrons subtracts, is unchecked, as are the density, the permittivity and the bonds.", "properties": {}}, "caveats": ["The potential feels no long-range field, and it sets where the ions near the interface end up, and so the interface's dipole. Melting eight pairs again in r²SCAN moved their mean barriers by up to 0.7 eV, and the standard errors leave that out.", "A stack has a gap if r²SCAN gives it over 0.3 eV at its one k-point. The others are averaged in, and the mean is unsound if they are the majority.", "By our own rule, a cell is partly crystallised if its cations' strongest Bragg peak is over half a perfect crystal's. Glassy ones have 0.15 to 0.4 of it, and some lie between.", "The hybrid's gaps of these glasses can miss those of real films by about 2 eV either way. Silica's is 9.9 eV against a measured 8.9 (Afanas'ev and Stesmans, 2000)."], "against_photoemission": "This very pair wasn't compared. In the check's TiO₂ on Si, the barrier for holes is 1.13 eV above one group's measured value. This design may miss by another amount.", "percent_of_stacks_with_a_gap": 50.0, "channel_gap_ev": 0.915, "values": {"electron_barrier_ev": 0.52, "hole_barrier_ev": 3.843, "insulator_gap_ev": 5.278, "density_g_cm3": 2.977, "optical_permittivity": 4.015}, "standard_errors_of_sampling": {"electron_barrier_ev": 0.09, "hole_barrier_ev": 0.105, "insulator_gap_ev": 0.109, "density_g_cm3": 0.035, "optical_permittivity": 0.064}, "standard_deviation_between_stacks_ev": 0.232, "with_the_glass_edges_from": {"r2scan": {"electron_barrier_ev": -0.284, "hole_barrier_ev": 2.896}, "hse06": {"electron_barrier_ev": 0.211, "hole_barrier_ev": 3.568}, "dielectric_dependent_pbe0_at_rest": {"electron_barrier_ev": 0.577, "hole_barrier_ev": 3.982}}, "tests_of_the_structures": {"stacks": {"calculated": 10, "passed": 10}, "cells_of_the_glass": {"calculated": 6, "passed": 6}}, "definitions": "The barrier for holes is the channel's valence edge less the insulator's, and that for electrons is the insulator's conduction edge less the channel's. By our own rule, the glass's valence edge passes over one filled level for every 20 anions, which in oxides usually puts it 0.2 to 0.7 eV under the highest, and with nitrogen can put it further. Its conduction edge passes over up to as many empty levels that are spread over fewer than ten atoms.", "run_times": ["r²SCAN and HSE06 on the channel's crystal in our DFT code (8 atoms): 120 s on 16 vCPUs (Intel Xeon).", "melt and quench of the insulator on the channel with PET-MAD, 10 runs (224 atoms): 777 to 1,998 s each on 16 vCPUs (AMD EPYC, Intel Xeon).", "r²SCAN relaxation of the stack in our DFT code, 10 runs (224 atoms): 154 to 647 s each on 16 vCPUs (AMD EPYC, Intel Xeon).", "melt, quench and vibrations of the glass with PET-MAD, on its energy's gradient, 6 runs (108 atoms): 4,303 to 5,772 s each on 4 vCPUs (AMD EPYC).", "r²SCAN relaxation of the glass in our DFT code, 6 runs (108 atoms): 199 to 371 s each on 16 vCPUs (AMD EPYC, Intel Xeon).", "levels of the glass in our DFT code, once with HSE06 and twice with dielectric-dependent PBE0, 6 runs (108 atoms): 349 to 1,099 s each on 16 vCPUs (AMD EPYC, Intel Xeon)."]}